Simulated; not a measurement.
{"formula": "Na3AuIn2", "space_group": "Fd-3m", "property": "orbital make-up of the electronic states", "method": {"name": "r²SCAN, with Löwdin's projections of the states", "program": "our DFT code", "known_error": "In our tests on 61 crystals, our DFT code and VASP agreed within 0.05 eV on a centre and 1 point on a share nine times in ten, but another choice of orbitals often changes a share by 10 to 60% of itself, and typically moves a centre by 0.1 eV, or by 0.3 for an early metal's d and 0.7 for a metal's p."}, "notes": ["Our DFT code projects the states on free atoms' orbitals, made orthogonal by Löwdin's method, and our own script averages over energy, so counts and shares are approximate.", "A shell's centre is the mean energy of the middle 80% of its filled states, over all its element's atoms, and its marks are the means around their 10% and 90% points. Its count includes its share of the bonds, so a formally empty shell has one too.", "Energies are from the Fermi level, and states are counted down to −12 eV, or −17 for In 5s and In 5p. A shell may have gaps between its marks, so its centre is a mean and needn't be a level. Weight in a distant band can pull a mark far out, and the centre too.", "Densities of states are of both spins, and are converged to about 5%, except beside narrow peaks and in dips. Those at the Fermi level are averaged over about 0.1 eV, so beside a steep edge they take in its tail.", "The rest of the states lies in shells that aren't named, such as most elements' outer s, or in no orbital, as between the atoms. Most metals' empty p shells aren't projected on, so their neighbours' counts and shares take in part of that weight.", "These states are calculated without spin–orbit coupling, which would split Au 5d and In 5p."], "values": {"filled_shells": {"Au 5d": {"electrons_per_atom": 9.6, "centre_eV": -4.76, "lower_mark_eV": -5.6, "upper_mark_eV": -4.0}, "In 5s": {"electrons_per_atom": 1.4, "centre_eV": -5.24, "lower_mark_eV": -8.5, "upper_mark_eV": -1.6}, "In 5p": {"electrons_per_atom": 2.5, "centre_eV": -2.44, "lower_mark_eV": -6.2, "upper_mark_eV": -0.5}}, "states_at_the_fermi_level_per_eV_per_atom": 0.45, "mean_states_per_eV_per_atom_in_ranges_from_the_fermi_level": {"−1.5 to 0 eV": 0.35, "−0.3 to 0 eV": 0.33, "0 to 0.3 eV": 0.33, "0 to 1.5 eV": 0.32}, "shares_at_the_fermi_level_percent": {"In 5p": 51, "In 5s": 11, "Au 5d": 3, "the rest": 34}, "states_at_the_fermi_level_per_eV_per_atom_of_its_element": {"Au 5d": 0.091, "In 5s": 0.15, "In 5p": 0.7}}, "structure": {"origin_choice": 2, "cell": {"a": 13.513}, "sites": [["Na", "48f", 0.4198, 0.125, 0.125], ["Au", "16c", 0, 0, 0], ["In", "32e", 0.2083, 0.2083, 0.2083]], "relaxed_in": "r²SCAN", "starting_structure": "a measured one from the Crystallography Open Database"}, "ground_state": {"method": "r²SCAN", "program": "our DFT code", "energy_above_hull_meV_per_atom": 4, "magnetic_order": "none"}, "notes_on_the_results": {"notes": ["Within 1.5 eV of the Fermi level the density of states, per eV and atom and averaged over about 0.1 eV, is highest (0.69) at −0.80 eV. It stays above half of that from −0.93 to −0.68 eV. Within 1.5 eV of the Fermi level it is lowest (0.16) at −0.45 eV."]}, "run_times": {"this_property": ["Our DFT code, r²SCAN single point with density of states (24 atoms, 5×5×5 k-mesh, 9×9×9 k-mesh for the density of states): 38 s on 16 vCPUs (AMD EPYC)."]}}